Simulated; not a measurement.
{"formula": "BaSr2RuO6", "space_group": "P2_1/c", "property": "Bader charges", "method": {"name": "r²SCAN, with Bader's analysis of the density", "program": "our DFT code", "known_error": "In our tests on over 100 crystals, our DFT code's and VASP's mean charges of an element differed by 0.01 e in the median, and by about 0.3 e at most, in perchlorates, where our DFT code's match a calculation with all the electrons."}, "notes": ["A Bader charge is not an oxidation state: in a salt it's usually smaller, and in an alloy it also counts how the atoms share the space.", "Our own script averages the atoms' charges, and gives any maximum of the density on a bond between two like atoms of a non-metal or metalloid to those atoms.", "Electrons between the atoms, as in an electride, count as an atom's unless the density has a maximum there.", "The remaining notes are on the crystal's structure and ground state.", "Without a U, r²SCAN can turn an insulating oxide or halide with moments into a metal.", "r²SCAN can give a metal moments that are too large, or that the real one lacks, and can choose the wrong order."], "caution": "The crystal's structure or ground state is in some doubt; see the notes after the results.", "structure": {"cell": {"a": 5.837, "b": 6.291, "c": 10.181, "beta": 124.09}, "sites": [["Ba", "2a", 0, 0, 0], ["Sr", "4e", 0.2188, 0.0517, 0.7346], ["Ru", "2d", 0.5, 0, 0.5], ["O", "4e", 0.1851, 0.1616, 0.4607], ["O", "4e", 0.2669, 0.7488, 0.9145], ["O", "4e", 0.4078, 0.075, 0.293]], "relaxed_in": "r²SCAN", "starting_structure": "a calculated one from the Alexandria database"}, "values": {"mean_charges_e": {"Ba": 1.55, "Sr": 1.62, "Ru": 2.27, "O": -1.18}, "mean_basin_volumes_Å3": {"Ba": 23.2, "Sr": 17.1, "Ru": 9.4, "O": 14.7}}, "ground_state": {"method": "r²SCAN", "program": "our DFT code", "energy_above_hull_meV_per_atom": 97, "magnetic_order": "ferromagnetic", "kind_of_order_is_decided_in_this_method": false}, "notes_on_the_results": {"notes": ["The remaining notes are on the crystal's structure and ground state.", "The magnetic order is undecided, since the lowest states are too close to rank with confidence.", "The ground state leaves out spin–orbit coupling, which is strong on Ru, and can change or remove the moments, and with them the order and any gap."]}, "run_times": {"this_property": ["Our DFT code, r²SCAN single point with Bader charges (20 atoms, 384 k-points, spin-polarised): 97 s on 16 vCPUs (AMD EPYC)."]}}